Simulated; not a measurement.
{"formula": "CrNb3S6", "space_group": "P6_322", "property": "Bader charges", "method": {"name": "r²SCAN, with Bader's analysis of the density", "program": "our DFT code", "known_error": "In our tests on over 100 crystals, our DFT code's and VASP's mean charges of an element differed by 0.01 e in the median, and by about 0.3 e at most, in perchlorates, where our DFT code's match a calculation with all the electrons."}, "notes": ["A Bader charge is not an oxidation state: in a salt it's usually smaller, and in an alloy it also counts how the atoms share the space.", "Our own script averages the atoms' charges, and gives any maximum of the density on a bond between two like atoms of a non-metal or metalloid to those atoms.", "Electrons between the atoms, as in an electride, count as an atom's unless the density has a maximum there.", "The remaining notes are on the crystal's structure and ground state.", "Without a U, r²SCAN can turn an insulating sulfide or selenide with moments into a metal, as r²SCAN did GaV₄S₈ in our tests, though most such metals had no gap in HSE06 either.", "r²SCAN can give a metal moments that are too large, or that the real one lacks, and can choose the wrong order."], "values": {"mean_charges_e": {"Cr": 1.34, "Nb": 1.54, "S": -0.99}, "mean_basin_volumes_Å3": {"Cr": 9.9, "Nb": 13.2, "S": 21.2}}, "structure": {"cell": {"a": 5.786, "c": 12.206}, "sites": [["Cr", "2c", "1/3", "2/3", 0.25], ["Nb", "2a", 0, 0, 0], ["Nb", "4f", "1/3", "2/3", 0.5036], ["S", "12i", 0.0035, 0.3349, 0.1288]], "relaxed_in": "r²SCAN", "starting_structure": "a calculated one from the Materials Project"}, "ground_state": {"method": "r²SCAN", "program": "our DFT code", "energy_above_hull_meV_per_atom": 0, "magnetic_order": "ferromagnetic"}, "run_times": {"this_property": ["Our DFT code, r²SCAN single point with Bader charges (20 atoms, 324 k-points, spin-polarised): 43 s on 16 vCPUs (AMD EPYC)."]}}